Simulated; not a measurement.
{"film": "amorphous Ga–Zn oxide (Ga:Zn = 2:1)", "defect": "one H in an oxygen vacancy", "method": "Plane-wave PAW DFT in VASP 6.6.1, with the potentials In_d, Ga_d_GW, Zn, O and H, at 450 eV, in a periodic amorphous cell of about 72 metal atoms, made self-consistent at the one k-point (¼, ¼, ¼). Each run begins with a rough one in PBEsol, which in a charged cell gives a BRMIX warning, as it starts from neutral atoms. Every run is a single point at a structure that r²SCAN relaxed in our DFT code, in a cell that a learned potential had quenched. A defect's structure is a minimum from a search about one site. It needn't be the lowest there, nor its charge the stable one. The cell has one defect for about 100 O, and a uniform background cancels any charge. Its O are matched to the perfect film's by the least movement, which also names any vacant site, and a distance from the defect is from the nearest of that site and its H. r²SCAN and LAK are meta-GGAs, and HSE06 is a screened hybrid. A shift is a core electron's binding energy, as XPS sees it, less its element's mean in the perfect cell. An initial-state shift has no hole, and is that of the depth of r²SCAN's 1s level, for the metals too. A shift with the hole comes from the cost in total energy of taking an electron from one atom's O 1s, In 3d, Ga 2p or Zn 2p shell and out of the cell, while the valence electrons relax, without spin, and the atoms and the other core electrons are held. That cost less the 1s level's depth is set against its mean over eight O, or two atoms of that metal, drawn at random from the perfect cell, and the difference is added to the initial-state shift. A defect's cell is aligned with the perfect one on the levels of the half of the atoms that lie furthest from the defect. The atoms described are any hydroxyl's O, the nearest metal to any H on metal and, where electrons are trapped, the nearby metal or pair of metals whose spheres gain most s electrons in r²SCAN. Beside an H, those must also match the metals that hold the electrons in our DFT code. If that leaves no O or no metal, the most changed one is added, which is that within 4 Å whose 1s level the defect moves most, up or down. In, Ga and Zn count as bonded to O within 2.65, 2.35 and 2.5 Å, and to H within 2.45, 2.2 and 2.25, and H to O within 1.3.", "film's_making": "The film is modelled by 8 cubic, periodic and stoichiometric cells of 168 atoms, with no surface and no hydrogen of their own. A learned potential cooled each from a melt, at 10 K/ps from 1,900 to 700 K, at no pressure. r²SCAN relaxed the cells to zero pressure, though a cube keeps a shear stress of about 1 GPa, and aged them: it put a vacancy (neutral, and +2) or a proton at each O, or a hydride beside each metal atom, relaxed, undid that and relaxed again, and kept any form that was over 0.04 eV lower with no O–O or metal–metal bond. A wider search can still find lower ones. A sputtered or ALD film isn't made so, and its structure may differ.", "known_errors": "An initial-state shift can have the wrong sign beside a defect: in our first 450 or so defects, r²SCAN's hole added 0.4 to 1.0 eV at a hydroxyl, and took 0.3 to 1.0 eV from a metal with trapped electrons, 0.2 ± 0.1 from a hydride's metal and 0.1 ± 0.2 from an O beside a vacancy. Beside a charged defect that was alone, with no free carriers, the shifts would be roughly 0.2 eV higher for each positive charge and lower for each negative one, which can be 100% of them, and that isn't added. The few drawn atoms leave the zero of the shifts with a hole unsure by about 0.04 eV, or 8% of a shift of 0.5 eV. In five defects' cells, a cutoff of 600 eV or four k-points moved r²SCAN's shifts by at most 0.01 eV, or 2% of their mean size. Between gases, such shifts were within about 5% of those of PySCF with all electrons, though each metal had only two or three gases. No larger cell was tried, and no second code has repeated a film.", "lab_check": "Against hydroxyls' measured O 1s shifts in eight crystalline hydroxides and oxyhydroxides, r²SCAN's were 14% (0.16 eV) off on average, mostly too small, which passes our bar of 25%. LAK's and HSE06's were 12% off. In amorphous InGaZnO₄, ZnGa₂O₄ and ZnAl₂O₄, seven separations of O 1s from a metal's line, less the same in that metal's own oxide, were 92% (0.23 eV) off in r²SCAN, which misses that bar, though the sources themselves scatter by 0.1 to 0.3 eV. The shifts of metal–metal bonds in GaSe and InSe had the right sign and were 33% too small, but are too few for a test. No shift at a vacancy or a hydride was checked.", "series": "XPS shifts: single H atoms in oxygen vacancies in amorphous Ga–Zn oxide (Ga:Zn = 2:1)", "cell": {"name": "cell 6, site 108", "atoms_with_no_defect": "Ga48 Zn24 O96", "side_Å": 12.84, "film's_density_g/cm³": 5.08}, "charge": "−1", "hydrogen_is": "H on metal", "metals_about_the_vacant_site_in_the_perfect_film": "Ga2Zn", "atoms_within_4_Å_of_the_defect_or_described_below,_by_their_numbers_in_this_cell,_xyz_in_Å": "the vacant site: 0.60 2.10 -0.61; H 167: 0.00 0.00 0.00; Zn 56: 0.82 1.08 -1.11; Ga 9: 1.96 3.12 -0.50; Ga 34: 0.23 0.34 1.77; Zn 58: -1.06 -1.11 -1.57; O 155: 1.80 -0.65 1.31; O 146: -1.28 1.53 1.28; O 166: -1.17 0.93 -1.89; Ga 13: -1.89 1.88 -0.47; O 148: 0.62 -2.07 -1.36; Ga 14: 1.74 -2.04 0.14; O 105: 1.26 4.39 -1.90; O 118: -1.69 3.76 -0.74; O 165: -0.60 -1.05 2.65; O 124: 2.24 0.06 -2.12; Ga 43: -0.32 5.03 -1.19; O 151: 2.21 4.42 0.80; O 138: 3.73 2.45 -0.98; O 115: -2.88 -1.51 -1.00; O 139: 0.78 1.49 3.20; Ga 17: 1.84 -1.66 -2.74; Zn 59: -0.02 -2.81 2.46; Ga 12: 3.83 0.99 -2.13; Zn 57: -2.67 -2.68 0.57; O 90: 0.05 1.53 -4.43; Zn 48: 0.69 5.33 1.76", "about_this_form": ["Its H is bonded as at charge +1, and metals nearby trap the two further electrons. Except in Ga-rich films with no In, such forms nearly always lie over their site's form at +1 in HSE06, even with the Fermi level at the conduction edge."], "atoms": [{"line": "O 1s of atom 90", "is": "the most changed O within 4 Å", "neighbours_(and_how_many_O_each_metal_has)": "Ga at 1.82 Å (4 O), Ga at 1.86 Å (4 O), Zn at 1.96 Å (4 O)", "from_the_defect_Å": 3.9, "in_the_perfect_film": "Ga at 1.88 Å (4 O), Ga at 1.92 Å (4 O), Zn at 2.05 Å (4 O), Zn at 2.11 Å (4 O)", "moved_from_there_Å": 0.22, "initial-state_shift_in_r²SCAN_eV": -0.47, "of_which_the_change_from_the_perfect_film_eV": -0.8, "shift_with_the_hole_eV": {"r²SCAN": -0.4, "LAK": -0.41, "HSE06": -0.41}}, {"line": "Zn 2p of atom 56", "is": "a metal with a share of the trapped electrons", "neighbours": "O at 2.02 and 2.14 Å; H at 1.75 Å; nearest metal Ga at 2.42 Å", "from_the_defect_Å": 1.16, "in_the_perfect_film": "O at 1.93, 1.95, 2.01 and 2.05 Å; nearest metal Ga at 2.93 Å", "moved_from_there_Å": 1.19, "s_electrons_gained_in_r²SCAN": 0.1, "initial-state_shift_in_r²SCAN_eV": 1.1, "of_which_the_change_from_the_perfect_film_eV": 0.81, "shift_with_the_hole_eV": {"r²SCAN": 0.31, "LAK": 0.3, "HSE06": 0.27}}, {"line": "Ga 2p of atom 9", "is": "a metal with a share of the trapped electrons", "neighbours": "O at 1.86, 1.95 and 2.01 Å; nearest metal Zn at 2.42 Å", "from_the_defect_Å": 1.7, "in_the_perfect_film": "O at 1.82, 1.83, 1.90 and 1.93 Å; nearest metal Ga at 3.01 Å", "moved_from_there_Å": 0.17, "s_electrons_gained_in_r²SCAN": 0.14, "initial-state_shift_in_r²SCAN_eV": -0.21, "of_which_the_change_from_the_perfect_film_eV": -0.23, "shift_with_the_hole_eV": {"r²SCAN": -0.62, "LAK": -0.64, "HSE06": -0.68}}], "other_atoms_within_4_Å": {"columns": "the atom (and its neighbours), its distance from the defect in Å, its initial-state shift in r²SCAN, and the change in that from the perfect film, in eV", "rows": ["Ga 34 (4 O and 1 H, was 4 O) 1.82 -0.18 -0.09", "Zn 58 (4 O and 1 H, was 4 O) 2.19 0.34 0.19", "O 155 (Ga2Zn) 2.32 -0.22 -0.47", "O 146 (Ga3) 2.37 0.24 -0.22", "O 166 (GaZn3) 2.41 0.21 0.07", "Ga 13 (4 O, was 5 O) 2.50 0.38 0.12", "O 148 (Ga2Zn) 2.55 0.23 -0.05", "Ga 14 (4 O) 2.69 0.07 -0.09", "O 105 (Ga3) 2.71 0.20 -0.22", "O 118 (Ga3) 2.83 0.64 0.10", "O 165 (GaZn2) 2.91 -0.67 -0.19", "O 124 (Ga2Zn) 3.03 0.08 -0.02", "Ga 43 (4 O) 3.12 0.23 0.03", "O 151 (GaZn2) 3.15 -0.53 -0.19", "O 138 (Ga3) 3.17 0.16 -0.47", "O 115 (Ga2Zn2) 3.40 0.01 0.08", "O 139 (Ga2Zn) 3.61 -0.33 -0.13", "Ga 17 (4 O) 3.70 0.11 -0.02", "Zn 59 (4 O) 3.73 0.19 -0.07", "Ga 12 (4 O) 3.74 -0.09 -0.13", "Zn 57 (4 O) 3.82 -0.09 0.04", "Zn 48 (4 O) 4.00 0.53 0.10"]}, "initial-state_shifts_in_r²SCAN_of_the_cell's_95_O": {"mean_change_from_the_perfect_film_of_the_13_within_4_Å_eV": -0.19, "greatest_eV": {"here": 0.8, "at_the_same_sites_in_the_perfect_film": 0.83}, "number_over_+0.8_eV": {"here": 0, "at_the_same_sites_in_the_perfect_film": 2}}, "rough_addition_to_the_shifts_beside_the_defect_if_it_were_alone,_with_no_background_or_free_carriers,_as_a_point_charge_in_the_film's_calculated_static_permittivity_eV": -0.25, "mean_seconds_for_one_hole_on_16_vCPUs,_with_the_last_two_starting_from_r²SCAN's_orbitals": {"the start in PBEsol": 458, "r²SCAN": 473, "LAK": 492, "HSE06": 3553}, "run_times": ["r²SCAN ground state, with core levels and field gradients, in VASP, 2 runs (168 atoms): 411 to 587 s each on 16 vCPUs (Intel Xeon).", "single points with a core hole in r²SCAN, then LAK, then HSE06, in VASP, 3 runs (168 atoms): 2,301 to 8,512 s each on 16 vCPUs (AMD EPYC, Intel Xeon).", "LAK ground state, with core levels and field gradients, in VASP (168 atoms): 745 s on 16 vCPUs (AMD EPYC).", "HSE06 ground state, with core levels and field gradients, in VASP (168 atoms): 4,000 s on 16 vCPUs (AMD EPYC)."]}